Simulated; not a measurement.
{"formula": "KTl2AlF6", "space_group": "Fm-3m", "property": "electric field gradients and quadrupole couplings", "method": {"name": "r²SCAN", "program": "dft", "known_error": "In our tests on 74 crystals, 83 quadrupole couplings of various elements lay typically 10% from the measured ones, and within 25% four times in five, though small ones can be far off."}, "notes": ["The gradients are for atoms at rest. Vzz is the tensor's principal value of largest size.", "Spin–orbit coupling is left out, which can move the gradients at and beside Tl. In our tests it moved some heavy elements' by next to nothing, and Bi's in Bi₂Se₃ by over half.", "The remaining notes are on the crystal's structure and ground state.", "Without spin–orbit coupling, the gap in r²SCAN of a halide of Tl or Pb is typically about 10% too narrow.", "With spin–orbit coupling a gap in r²SCAN is usually too narrow, so it needn't be nearer the real one than the gap without."], "values": {"sites": {"K": {"Vzz_1e21_V_per_m2": 0.0}, "Tl": {"Vzz_1e21_V_per_m2": 0.0}, "Al": {"Vzz_1e21_V_per_m2": 0.0}, "F": {"Vzz_1e21_V_per_m2": 4.75, "asymmetry": 0.0, "Vzz_axis": "along ⟨100⟩ (towards a neighbouring Al)"}}}, "structure": {"cell": {"a": 8.656}, "sites": [["K", "4a", 0, 0, 0], ["Tl", "8c", 0.25, 0.25, 0.25], ["Al", "4b", 0.5, 0.5, 0.5], ["F", "24e", 0.2905, 0, 0]], "relaxed_in": "r²SCAN", "starting_structure": "a calculated one from the Open Quantum Materials Database"}, "ground_state": {"method": "r²SCAN", "program": "dft", "energy_above_hull_meV_per_atom": 0, "magnetic_order": "none"}, "notes_on_the_results": {"notes": ["Among the atoms of F, Vzz lies along 3 different directions.", "By Löwdin's projections, F's p orbital along the axis of Vzz holds 1.87 electrons, and the two across it 1.92 each on average. These counts move charge from anions to cations, so they compare only between sites with like neighbours, and to about 0.03 electron. In our tests an imbalance of under 0.2 electron followed the gradient poorly."]}, "run_times": {"this_property": ["r²SCAN single point with electric field gradients (10 atoms, 6×6×6 k-mesh): 7 s on 4 vCPUs (Intel Xeon).", "r²SCAN single point (10 atoms, 6×6×6 k-mesh): 8 s on 4 vCPUs (Intel Xeon).", "Together these used 60 vCPU-seconds."]}}